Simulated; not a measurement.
{"material": "amorphous SiO₂/largely crystalline HfO₂ with an oxide layer of 75% Mo and 25% Ba", "family": "dipole layers between amorphous silica and largely crystalline hafnia", "design": {"dopant": "Mo", "codopant": "Ba", "share": 25}, "added_cations_1e14_per_cm2": {"Ba": 1.81, "Mo": 5.44}, "method": "Learned potentials made this structure. NEP89 quenched the two films, and PET-MAD relaxed them, and then, with every mass set to 25 u, melted the middle of the stack at 5000 K, held it at 3200 K for 4.5 ps, cooled it to 1400 K in 9 ps and then to 100 K, and relaxed it. r²SCAN at 500 eV (PAW, Γ point, dipole correction) then relaxed it for up to 12 steps, towards 0.12 eV/Å. Atoms tagged 0 stayed where the potentials put them, and those tagged 2 moved as one body. The undoped stacks' and crystalline oxides' values were calculated beforehand in the DFT code, with the same PAW files. A threshold shift is the vacuum step of a blank, which is the same stack with a layer of HfO₂, less this stack's.", "check_against_measurements": "This method missed its check: for six elements, differences between mean shifts were 0.32 V off, where 0.25 was allowed and predicting no change gives 0.44. That supports a large change's direction, and not its size. The other quantities are unchecked. No measured shift was compared for Ba. No measured shift was compared for Mo.", "limits": "There is no silicon channel, gate metal or fixed charge, and the layer was put at the interface by hand. The potentials have no explicit long-range electrostatics. PET-MAD's energies favour large dipoles more than r²SCAN's do, so it probably exaggerates differences between layers. The slab's free faces can set its gap. The melt's height is fixed by an assumed volume for each oxide, which the added thickness mostly repeats.", "note": "This is one small glass. Its step scatters from glass to glass by 0.6 to 1.2 V, depending on the layer, so only the mean of many is a prediction. A state's shares are as the DFT code divides it among the atoms, and another division would give other shares.", "zero_of_the_shifts": "The blank only adds HfO₂ to HfO₂, which should shift nothing, yet its vacuum step lies 0.26 ± 0.05 V from that of the stack with no layer, for an unknown cause. So the zero of these shifts is unsure by about that much, and those from the blank were mostly more negative than the measured ones.", "threshold_shift_of_all_cells_V": {"mean": -0.727, "standard_error": 0.089, "cells": 125, "mean_from_the_stack_with_no_layer": -0.458}, "r2SCAN": {"vacuum_step_hafnia_less_silica_eV": -1.685, "slab_gap_eV": 1.933, "highest_filled_state_shares": {"O": 0.94, "Si": 0.05, "Hf": 0.0, "Mo": 0.0, "Ba": 0.0}, "lowest_empty_state_shares": {"O": 0.38, "Si": 0.0, "Hf": 0.02, "Mo": 0.59, "Ba": 0.0}, "threshold_shift_V": 0.136, "largest_force_left_eV_per_angstrom": 0.224, "dopants": {"Ba": {"effective_coordination_number": 7.36, "oxygen_bond_angstrom": 2.85, "share_of_its_oxygens_on_Si": 0.0, "share_of_its_oxygens_on_Hf": 0.56}, "Mo": {"effective_coordination_number": 3.91, "oxygen_bond_angstrom": 1.776, "share_of_its_oxygens_on_Si": 0.21, "share_of_its_oxygens_on_Hf": 0.33}}, "Si_O_Si_bridges": 46, "oxygens_on_one_Si": 5, "O_O_bonds": 0}, "structure_from_the_learned_potentials": {"cell_angstrom": [10.5, 10.5, 31.0], "elements": "O O Si O O O O O O O Si O O O Si Si O O Si Si O O Si Si O O Si O Si Si O Si Si Si Si Si O Si Si O Si O Si O O O O O Si O O O O O O Si O O O O O O O Si O O Si O O O O O Hf O O Hf O O O O O Hf Hf Hf O Hf O O O O Hf O O O Hf O O Hf Hf O O O O O O O Hf O O O Hf Hf Hf O O O O O O O O Hf O O O Hf Hf Hf O Hf O Hf O O Hf O O O O Hf Hf Hf O O O Mo Mo O O Ba O O O Mo O O O O Mo O O O O Ba O O O O O Mo Mo O", "tags": "0101110100101101000010010111110001110000000001010000111101111101111110002112122122111122222122111122112112122111211221212211211212222112112212211111111111111111111111111111", "positions_angstrom": [[8.918, 8.432, 8.599], [1.287, 8.62, 12.298], [9.775, 1.052, 7.365], [7.892, 10.093, 10.385], [9.86, 8.31, 10.886], [5.504, 0.402, 11.236], [4.837, 8.443, 8.197], [10.14, 7.016, 13.056], [6.283, 1.078, 8.813], [0.777, 1.049, 6.778], [6.493, 7.572, 12.075], [5.702, 6.305, 5.768], [0.692, 0.546, 11.349], [4.484, 6.506, 10.105], [7.134, 6.383, 6.641], [1.6, 10.151, 12.351], [3.78, 4.45, 5.513], [2.109, 9.531, 5.653], [1.842, 8.138, 6.494], [5.511, 2.351, 8.167], [9.111, 7.342, 15.29], [2.535, 3.349, 7.467], [4.111, 5.93, 6.164], [9.438, 4.368, 10.611], [6.579, 3.515, 7.944], [7.609, 8.03, 13.162], [0.399, 1.61, 10.165], [6.086, 6.113, 12.579], [9.103, 7.999, 13.77], [8.492, 8.59, 10.125], [4.159, 5.885, 7.788], [8.142, 3.76, 7.666], [2.794, 3.078, 9.036], [5.11, 4.928, 13.05], [3.173, 5.676, 10.771], [0.416, 7.212, 11.569], [8.94, 2.442, 7.066], [2.239, 0.499, 6.351], [9.228, 8.556, 7.008], [8.087, 7.658, 6.239], [5.133, 6.892, 8.631], [8.111, 5.044, 6.641], [3.501, 2.99, 6.202], [4.367, 2.756, 9.236], [4.866, 2.257, 6.693], [10.359, 3.007, 10.76], [2.849, 6.98, 5.845], [8.366, 4.246, 11.867], [3.508, 9.333, 8.526], [3.264, 0.193, 7.632], [6.653, 6.576, 8.183], [2.259, 8.384, 8.063], [7.247, 7.632, 10.632], [1.954, 6.655, 11.146], [3.218, 10.405, 12.414], [4.372, 9.796, 11.476], [0.204, 7.961, 6.551], [2.579, 4.466, 9.857], [7.339, 2.115, 10.962], [3.779, 4.987, 12.136], [5.156, 8.507, 12.072], [4.3, 3.352, 16.76], [8.663, 4.085, 9.177], [6.779, 0.755, 10.324], [3.541, 9.575, 10.095], [10.179, 5.775, 10.791], [7.403, 3.031, 12.289], [1.861, 1.891, 9.536], [1.973, 2.116, 18.264], [9.102, 10.183, 6.756], [2.8, 1.732, 5.42], [9.939, 0.973, 8.985], [10.312, 7.998, 25.153], [6.903, 2.396, 19.946], [8.049, 2.033, 13.457], [6.811, 2.751, 25.156], [1.544, 5.127, 21.915], [1.564, 4.044, 25.528], [3.312, 1.275, 23.766], [8.584, 5.149, 21.829], [10.31, 9.25, 23.57], [3.312, 2.749, 25.154], [5.237, 1.164, 20.314], [10.269, 9.03, 21.497], [3.351, 0.24, 20.117], [8.45, 6.387, 20.127], [8.562, 1.605, 25.58], [3.312, 6.526, 23.768], [6.813, 6.525, 23.767], [8.56, 9.294, 25.528], [8.562, 5.413, 24.055], [8.528, 10.374, 21.978], [10.312, 6.528, 23.764], [1.56, 1.603, 25.578], [1.333, 1.001, 19.989], [6.858, 10.372, 19.994], [1.18, 6.828, 17.976], [10.357, 3.779, 21.407], [3.312, 8.0, 25.155], [5.061, 1.603, 25.579], [10.374, 5.184, 19.931], [6.717, 7.632, 19.731], [10.311, 1.277, 23.767], [2.328, 5.017, 16.36], [5.113, 10.349, 21.919], [5.062, 6.853, 25.58], [5.016, 6.39, 20.125], [6.811, 9.249, 23.571], [10.311, 4.0, 23.573], [0.389, 1.394, 16.247], [6.774, 8.937, 21.43], [8.508, 1.209, 20.412], [6.813, 7.998, 25.155], [10.13, 2.403, 19.767], [3.22, 5.216, 20.008], [5.057, 4.044, 25.528], [8.558, 4.045, 25.53], [3.347, 7.766, 19.779], [6.812, 1.276, 23.768], [5.056, 5.162, 21.858], [8.564, 6.853, 25.58], [5.062, 0.163, 24.055], [1.488, 9.79, 18.584], [1.463, 10.398, 21.833], [3.311, 4.0, 23.57], [3.366, 3.801, 21.443], [6.826, 3.786, 21.464], [1.56, 0.164, 24.052], [8.536, 7.839, 21.581], [5.061, 5.414, 24.055], [5.061, 9.294, 25.528], [8.56, 0.164, 24.055], [6.811, 3.998, 23.572], [5.024, 7.846, 21.624], [3.31, 9.091, 21.4], [1.56, 9.294, 25.526], [9.316, 8.806, 17.54], [6.785, 5.155, 19.973], [3.312, 9.248, 23.57], [10.312, 2.749, 25.156], [1.609, 6.467, 20.209], [1.561, 5.414, 24.055], [1.56, 6.853, 25.58], [10.078, 10.416, 20.018], [1.296, 0.369, 13.852], [1.493, 0.248, 15.634], [8.015, 0.491, 14.504], [4.725, 5.074, 14.64], [1.112, 9.083, 16.137], [5.0, 8.884, 17.397], [6.459, 6.99, 16.234], [1.697, 2.627, 21.248], [5.064, 0.911, 18.101], [0.429, 8.472, 17.992], [8.13, 4.71, 15.737], [4.647, 6.008, 17.866], [5.062, 2.605, 21.77], [1.566, 7.88, 21.647], [3.764, 2.135, 17.821], [4.093, 2.823, 19.497], [6.459, 10.316, 14.491], [5.968, 3.554, 12.833], [8.612, 2.635, 21.822], [0.09, 3.956, 17.474], [3.589, 7.383, 15.8], [10.331, 7.783, 19.793], [8.236, 0.972, 16.109], [8.682, 6.107, 18.022], [3.101, 0.717, 16.287], [8.044, 6.308, 16.346], [3.899, 5.737, 16.225], [9.29, 9.636, 14.081]]}, "structure_after_r2SCAN": {"cell_angstrom": [10.5, 10.5, 31.0], "elements": "O O Si O O O O O O O Si O O O Si Si O O Si Si O O Si Si O O Si O Si Si O Si Si Si Si Si O Si Si O Si O Si O O O O O Si O O O O O O Si O O O O O O O Si O O Si O O O O O Hf O O Hf O O O O O Hf Hf Hf O Hf O O O O Hf O O O Hf O O Hf Hf O O O O O O O Hf O O O Hf Hf Hf O O O O O O O O Hf O O O Hf Hf Hf O Hf O Hf O O Hf O O O O Hf Hf Hf O O O Mo Mo O O Ba O O O Mo O O O O Mo O O O O Ba O O O O O Mo Mo O", "tags": "0101110100101101000010010111110001110000000001010000111101111101111110002112122122111122222122111122112112122111211221212211211212222112112212211111111111111111111111111111", "positions_angstrom": [[8.918, 8.432, 8.599], [1.261, 8.583, 12.258], [9.775, 1.052, 7.365], [7.871, 10.076, 10.383], [9.784, 8.259, 10.918], [5.497, 0.379, 11.252], [4.837, 8.443, 8.197], [10.117, 7.027, 13.106], [6.283, 1.078, 8.813], [0.777, 1.049, 6.778], [6.437, 7.557, 12.049], [5.702, 6.305, 5.768], [0.678, 0.515, 11.314], [4.46, 6.52, 10.099], [7.134, 6.383, 6.641], [1.573, 10.11, 12.306], [3.78, 4.45, 5.513], [2.109, 9.531, 5.653], [1.842, 8.138, 6.494], [5.511, 2.351, 8.167], [8.87, 7.182, 15.258], [2.535, 3.349, 7.467], [4.111, 5.93, 6.164], [9.411, 4.327, 10.633], [6.579, 3.515, 7.944], [7.564, 8.07, 13.11], [0.402, 1.602, 10.15], [6.065, 6.098, 12.585], [9.018, 7.953, 13.794], [8.451, 8.57, 10.114], [4.159, 5.885, 7.788], [8.142, 3.76, 7.666], [2.794, 3.078, 9.036], [5.061, 4.906, 13.012], [3.143, 5.679, 10.735], [0.374, 7.182, 11.585], [8.94, 2.442, 7.066], [2.239, 0.499, 6.351], [9.228, 8.556, 7.008], [8.087, 7.658, 6.239], [5.133, 6.892, 8.631], [8.111, 5.044, 6.641], [3.501, 2.99, 6.202], [4.367, 2.756, 9.236], [4.866, 2.257, 6.693], [10.357, 2.987, 10.764], [2.849, 6.98, 5.845], [8.368, 4.155, 11.918], [3.508, 9.333, 8.526], [3.264, 0.193, 7.632], [6.653, 6.576, 8.183], [2.259, 8.384, 8.063], [7.181, 7.623, 10.6], [1.9, 6.621, 11.121], [3.184, 10.384, 12.418], [4.345, 9.788, 11.477], [0.204, 7.961, 6.551], [2.553, 4.474, 9.822], [7.314, 2.102, 10.935], [3.759, 4.963, 12.071], [5.104, 8.49, 12.083], [3.871, 3.087, 16.629], [8.663, 4.085, 9.177], [6.759, 0.734, 10.316], [3.526, 9.574, 10.096], [10.124, 5.74, 10.859], [7.348, 2.969, 12.285], [1.872, 1.887, 9.544], [1.666, 1.84, 18.171], [9.102, 10.183, 6.756], [2.8, 1.732, 5.42], [9.939, 0.973, 8.985], [9.994, 7.776, 25.036], [6.584, 2.192, 19.845], [7.866, 1.867, 13.439], [6.493, 2.528, 25.038], [1.234, 4.919, 21.799], [1.246, 3.821, 25.41], [2.994, 1.053, 23.648], [8.286, 4.937, 21.721], [9.992, 9.027, 23.452], [2.994, 2.527, 25.036], [4.921, 0.949, 20.197], [9.944, 8.81, 21.38], [3.028, 0.035, 20.018], [8.186, 6.181, 20.039], [8.244, 1.382, 25.462], [2.994, 6.304, 23.65], [6.495, 6.303, 23.65], [8.242, 9.071, 25.41], [8.244, 5.19, 23.937], [8.182, 10.165, 21.856], [9.994, 6.305, 23.646], [1.242, 1.38, 25.46], [1.018, 0.794, 19.908], [6.56, 10.152, 19.826], [0.811, 6.581, 17.913], [10.047, 3.569, 21.294], [2.994, 7.777, 25.037], [4.743, 1.381, 25.462], [10.065, 4.961, 19.821], [6.479, 7.448, 19.602], [9.993, 1.054, 23.649], [2.305, 5.268, 16.208], [4.82, 10.143, 21.793], [4.744, 6.631, 25.462], [4.706, 6.199, 19.974], [6.493, 9.026, 23.453], [9.993, 3.778, 23.456], [0.165, 1.083, 16.22], [6.48, 8.735, 21.312], [8.203, 1.024, 20.309], [6.495, 7.776, 25.037], [9.822, 2.211, 19.655], [2.9, 4.995, 19.866], [4.739, 3.821, 25.41], [8.24, 3.823, 25.412], [2.986, 7.527, 19.735], [6.494, 1.054, 23.65], [4.735, 4.948, 21.725], [8.246, 6.63, 25.462], [4.744, -0.06, 23.937], [1.115, 9.488, 18.55], [1.154, 10.186, 21.728], [2.993, 3.777, 23.452], [3.065, 3.594, 21.314], [6.502, 3.587, 21.345], [1.242, -0.059, 23.935], [8.22, 7.614, 21.514], [4.743, 5.191, 23.938], [4.743, 9.071, 25.41], [8.242, -0.058, 23.937], [6.493, 3.776, 23.454], [4.738, 7.656, 21.475], [2.99, 8.876, 21.283], [1.242, 9.071, 25.408], [8.954, 8.641, 17.499], [6.501, 4.964, 19.873], [2.994, 9.025, 23.453], [9.994, 2.527, 25.038], [1.295, 6.274, 20.124], [1.243, 5.191, 23.938], [1.242, 6.63, 25.462], [9.767, 10.231, 19.946], [1.193, 0.269, 13.808], [1.253, -0.045, 15.571], [7.895, 0.42, 14.595], [4.6, 5.026, 14.568], [0.832, 8.751, 16.032], [5.857, 8.862, 17.278], [6.278, 6.372, 16.041], [1.384, 2.424, 21.135], [4.803, 0.669, 17.997], [0.11, 8.238, 17.819], [8.282, 4.333, 15.56], [4.533, 5.91, 17.858], [4.745, 2.391, 21.652], [1.225, 7.682, 21.565], [3.462, 1.861, 17.719], [3.769, 2.605, 19.383], [6.39, 10.138, 14.741], [5.93, 3.534, 12.814], [8.3, 2.429, 21.719], [0.029, 3.786, 17.386], [3.797, 7.556, 15.808], [9.971, 7.555, 19.7], [8.128, 1.018, 16.154], [8.426, 5.83, 17.875], [2.82, 0.441, 16.241], [7.938, 5.9, 16.165], [3.912, 5.87, 16.14], [9.199, 9.573, 14.235]]}, "run_times": ["melt and quench of 2 cells with the learned potential PET-MAD, 64 runs (172 atoms): 2,215 to 5,011 s each on 4 vCPUs (AMD EPYC, Intel Xeon).", "r²SCAN relaxation, 128 runs (172 atoms): 112 to 2,247 s each on 16 vCPUs (AMD EPYC, Intel Xeon).", "HSE06 single point, 4 runs (172 atoms): 556 to 752 s each on 16 vCPUs (AMD EPYC, Intel Xeon)."]}